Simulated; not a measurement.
{"series": "The ions of TiHₙF, in the gas", "what_changes": "the number of H ligands, n", "about": "These values are gathered from the members' own records, and the series may have further members that aren't given here. A pair of members is compared in the methods that have both. The methods disagree on it if two put it in opposite orders, each by more than any stated margin, and it's otherwise too close to tell if one is within that margin. Signs are counted likewise. A percentage is null where the mean size is within the margin. Agreement between methods doesn't show that they're right.", "quantities": [{"quantity": "the vertical ionisation energy, in eV", "methods_and_checks": ["Single points in PySCF, in a triple-zeta basis with diffuse functions (quadruple zeta for CCSD(T)), on ωB97X-D3(BJ) structures, with a shared spin–orbit shift and, unless the value is vertical, zero-point energy. A member may never have been made. The check that follows covers only the members that are marked as within it. On 24 measured vertical ionisation energies of transition metals' compounds (d⁰ and d¹⁰ halides and oxides, metallocenes and two carbonyls), ωB97M-V is off by a mean of 0.22 eV (2.3%), which passes the limit of 5% that was set beforehand, as do its trends."], "members": [{"member": "TiF", "note": "It's within the check.", "ωB97M-V": 6.87, "PBE0-D3(BJ)": 7.07, "r²SCAN-D4": 7.19, "B2GP-PLYP-D3(BJ)": 6.93, "CCSD(T)": 6.96}, {"member": "TiHF", "ωB97M-V": 7.84, "PBE0-D3(BJ)": 7.9, "r²SCAN-D4": 7.88, "B2GP-PLYP-D3(BJ)": 7.88, "CCSD(T)": 7.85}, {"member": "TiH2F", "note": "In ωB97M-V, TiH2F slid away from the electronic state that it started in.", "ωB97M-V": 9.19, "PBE0-D3(BJ)": 9.13, "r²SCAN-D4": 8.92, "B2GP-PLYP-D3(BJ)": 9.17, "CCSD(T)": 9.1}], "agreement": {"margin": 0.05, "all methods": {"on_each_member's_sign": {"agree": 3, "disagree": 0}, "on_each_pair's_order": {"agree": 3, "disagree": 0}}, "PBE0-D3(BJ) against ωB97M-V": {"on_each_member's_sign": {"agree": 3, "disagree": 0}, "on_each_pair's_order": {"agree": 3, "disagree": 0}, "mean_difference": 0.0667, "mean_absolute_difference_as_percent_of_the_mean_size": 1.3, "mean_absolute_difference_in_changes_between_members_as_percent_of_their_mean_size": 11.2}, "r²SCAN-D4 against ωB97M-V": {"on_each_member's_sign": {"agree": 3, "disagree": 0}, "on_each_pair's_order": {"agree": 3, "disagree": 0}, "mean_difference": 0.03, "mean_absolute_difference_as_percent_of_the_mean_size": 2.6, "mean_absolute_difference_in_changes_between_members_as_percent_of_their_mean_size": 25.4}, "B2GP-PLYP-D3(BJ) against ωB97M-V": {"on_each_member's_sign": {"agree": 3, "disagree": 0}, "on_each_pair's_order": {"agree": 3, "disagree": 0}, "mean_difference": 0.0267, "mean_absolute_difference_as_percent_of_the_mean_size": 0.5, "mean_absolute_difference_in_changes_between_members_as_percent_of_their_mean_size": 3.4}, "CCSD(T) against ωB97M-V": {"on_each_member's_sign": {"agree": 3, "disagree": 0}, "on_each_pair's_order": {"agree": 3, "disagree": 0}, "mean_difference": 0.00333, "mean_absolute_difference_as_percent_of_the_mean_size": 0.8, "mean_absolute_difference_in_changes_between_members_as_percent_of_their_mean_size": 7.8}}}, {"quantity": "the adiabatic ionisation energy, in eV", "methods_and_checks": ["Single points in PySCF, in a triple-zeta basis with diffuse functions (quadruple zeta for CCSD(T)), on ωB97X-D3(BJ) structures, with a shared spin–orbit shift and, unless the value is vertical, zero-point energy. A member may never have been made. Each ion has the lowest form that any start reached. Other isomers weren't searched for, and may lie lower. The check that follows covers only the members that are marked as within it. On 23 measured adiabatic ionisation energies of transition metals' compounds (small oxides, carbonyls, Cp compounds and three monofluorides), ωB97M-V is off by a mean of 0.22 eV (2.9%), which passes the limit of 5% that was set beforehand, as do its trends."], "members": [{"member": "TiF", "ωB97M-V": 6.82, "PBE0-D3(BJ)": 7.0, "r²SCAN-D4": 7.13, "B2GP-PLYP-D3(BJ)": 6.89, "CCSD(T)": 6.93}, {"member": "TiHF", "ωB97M-V": 7.61, "PBE0-D3(BJ)": 7.65, "r²SCAN-D4": 7.64, "B2GP-PLYP-D3(BJ)": 7.65, "CCSD(T)": 7.61}, {"member": "TiH2F", "note": "TiH2F⁺ has 1 new H–H contact at a bonding distance (0.77 Å). So this value isn't comparable with an intact ion's. In ωB97M-V, TiH2F slid away from the electronic state that it started in.", "ωB97M-V": 7.5, "PBE0-D3(BJ)": 7.47, "r²SCAN-D4": 7.61, "B2GP-PLYP-D3(BJ)": 7.47, "CCSD(T)": 7.69}], "agreement": {"margin": 0.05, "all methods": {"on_each_member's_sign": {"agree": 3, "disagree": 0}, "on_each_pair's_order": {"agree": 2, "disagree": 1}}, "PBE0-D3(BJ) against ωB97M-V": {"on_each_member's_sign": {"agree": 3, "disagree": 0}, "on_each_pair's_order": {"agree": 3, "disagree": 0}, "mean_difference": 0.0633, "mean_absolute_difference_as_percent_of_the_mean_size": 1.1, "mean_absolute_difference_in_changes_between_members_as_percent_of_their_mean_size": 26.6}, "r²SCAN-D4 against ωB97M-V": {"on_each_member's_sign": {"agree": 3, "disagree": 0}, "on_each_pair's_order": {"agree": 2, "disagree": 0, "too_close_to_tell": 1}, "mean_difference": 0.15, "mean_absolute_difference_as_percent_of_the_mean_size": 2.1, "mean_absolute_difference_in_changes_between_members_as_percent_of_their_mean_size": 35.4}, "B2GP-PLYP-D3(BJ) against ωB97M-V": {"on_each_member's_sign": {"agree": 3, "disagree": 0}, "on_each_pair's_order": {"agree": 3, "disagree": 0}, "mean_difference": 0.0267, "mean_absolute_difference_as_percent_of_the_mean_size": 0.6, "mean_absolute_difference_in_changes_between_members_as_percent_of_their_mean_size": 12.7}, "CCSD(T) against ωB97M-V": {"on_each_member's_sign": {"agree": 3, "disagree": 0}, "on_each_pair's_order": {"agree": 2, "disagree": 1}, "mean_difference": 0.1, "mean_absolute_difference_as_percent_of_the_mean_size": 1.4, "mean_absolute_difference_in_changes_between_members_as_percent_of_their_mean_size": 24.1}}}, {"quantity": "the adiabatic electron affinity, in eV", "methods_and_checks": ["Single points in PySCF, in a triple-zeta basis with diffuse functions (quadruple zeta for CCSD(T)), on ωB97X-D3(BJ) structures, with a shared spin–orbit shift and, unless the value is vertical, zero-point energy. A member may never have been made. Each ion has the lowest form that any start reached. Other isomers weren't searched for, and may lie lower. The check that follows covers only the members that are marked as within it. On 36 measured adiabatic electron affinities of transition metals' compounds (mostly oxides and carbonyls, with only two halides), ωB97M-V is off by a mean of 0.20 eV (9.8%), which passes the limit of 12% that was set beforehand, as do its trends."], "members": [{"member": "TiF", "ωB97M-V": 0.97, "PBE0-D3(BJ)": 0.8, "r²SCAN-D4": 0.72, "B2GP-PLYP-D3(BJ)": 0.91, "CCSD(T)": 1.08}, {"member": "TiHF", "note": "The quartet of TiHF⁻ lies too close to its doublet to be sure of its spin. In ωB97M-V, TiHF⁻ is a mixture of spins (⟨S²⟩ is 1.05, against 0.75 for a pure doublet), and no energy is corrected for that.", "ωB97M-V": 0.67, "PBE0-D3(BJ)": 0.65, "r²SCAN-D4": 0.65, "B2GP-PLYP-D3(BJ)": 0.56, "CCSD(T)": 0.75}, {"member": "TiH2F", "note": "In ωB97M-V, TiH2F slid away from the electronic state that it started in.", "ωB97M-V": 1.17, "PBE0-D3(BJ)": 1.17, "r²SCAN-D4": 1.12, "B2GP-PLYP-D3(BJ)": 1.06, "CCSD(T)": 1.08}], "agreement": {"margin": 0.05, "all methods": {"on_each_member's_sign": {"agree": 3, "disagree": 0}, "on_each_pair's_order": {"agree": 2, "disagree": 0, "too_close_to_tell": 1}}, "PBE0-D3(BJ) against ωB97M-V": {"on_each_member's_sign": {"agree": 3, "disagree": 0}, "on_each_pair's_order": {"agree": 3, "disagree": 0}, "mean_difference": -0.0633, "mean_absolute_difference_as_percent_of_the_mean_size": 6.8, "mean_absolute_difference_in_changes_between_members_as_percent_of_their_mean_size": 34.0}, "r²SCAN-D4 against ωB97M-V": {"on_each_member's_sign": {"agree": 3, "disagree": 0}, "on_each_pair's_order": {"agree": 3, "disagree": 0}, "mean_difference": -0.107, "mean_absolute_difference_as_percent_of_the_mean_size": 11.4, "mean_absolute_difference_in_changes_between_members_as_percent_of_their_mean_size": 46.0}, "B2GP-PLYP-D3(BJ) against ωB97M-V": {"on_each_member's_sign": {"agree": 3, "disagree": 0}, "on_each_pair's_order": {"agree": 3, "disagree": 0}, "mean_difference": -0.0933, "mean_absolute_difference_as_percent_of_the_mean_size": 10.0, "mean_absolute_difference_in_changes_between_members_as_percent_of_their_mean_size": 10.0}, "CCSD(T) against ωB97M-V": {"on_each_member's_sign": {"agree": 3, "disagree": 0}, "on_each_pair's_order": {"agree": 2, "disagree": 0, "too_close_to_tell": 1}, "mean_difference": 0.0333, "mean_absolute_difference_as_percent_of_the_mean_size": 10.0, "mean_absolute_difference_in_changes_between_members_as_percent_of_their_mean_size": 40.0}}}, {"quantity": "the peak of the total cross section for ionisation by electrons, in Å²", "methods_and_checks": ["The binary-encounter-Bethe (BEB) model, on PySCF's Hartree–Fock orbitals with its threshold moved to DFT's ionisation energy, or on G₀W₀'s levels from ωB97X-D3(BJ). Both have core potentials beyond Ne. On 1 measured peak cross section of a transition metal's compound, BEB on Hartree–Fock's levels is off by 0.30 Å² (2.0%), but that is too few to judge."], "members": [{"member": "TiF", "BEB on Hartree–Fock's levels": 5.04, "BEB on G₀W₀'s levels": 6.03}, {"member": "TiHF", "BEB on Hartree–Fock's levels": 5.14, "BEB on G₀W₀'s levels": 5.96}, {"member": "TiH2F", "note": "In ωB97M-V, TiH2F slid away from the electronic state that it started in.", "BEB on Hartree–Fock's levels": 5.44, "BEB on G₀W₀'s levels": 6.07}], "agreement": {"BEB on G₀W₀'s levels against BEB on Hartree–Fock's levels": {"on_each_member's_sign": {"agree": 3, "disagree": 0}, "on_each_pair's_order": {"agree": 2, "disagree": 1}, "mean_difference": 0.813, "mean_absolute_difference_as_percent_of_the_mean_size": 15.6, "mean_absolute_difference_in_changes_between_members_as_percent_of_their_mean_size": 90.0}}}, {"quantity": "the mean static electronic polarisability, in Å³", "methods_and_checks": ["ωB97M-V without its VV10 term, in PySCF, with all electrons in x2c-TZVPPall and diffuse functions. The polarisability is the electronic part alone, from the dipole in small static fields. The check that follows covers only the members that are marked as within it. On 16 measured polarisabilities (of hydrides, halides, three metallocenes and OsO4), ωB97M-V is off by a mean of 0.31 Å³ (3.6%), which passes the limit of 6% that was set beforehand, as do its trends."], "members": [{"member": "TiF", "ωB97M-V": 13.3}, {"member": "TiHF", "ωB97M-V": 8.53}, {"member": "TiH2F", "note": "In ωB97M-V, TiH2F slid away from the electronic state that it started in.", "ωB97M-V": 6.45}]}]}